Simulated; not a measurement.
{"formula": "BaLaIr", "space_group": "R-3m", "property": "Mössbauer parameters", "of": {"nucleus": "193Ir"}, "method": {"name": "r²SCAN+rVV10", "program": "dft", "known_error": "These runs use's own PAW data, which differ from the ground state's."}, "notes": ["Spin–orbit coupling is left out, which can move the gradients at and beside Ir. In our tests it moved some heavy elements' by next to nothing, and Bi's in Bi₂Se₃ by over half."], "values": {"sites": {"Ir": {"isomer_shift_mm_per_s": 3.48, "quadrupole_splitting_mm_per_s": -0.75, "Vzz_1e21_V_per_m2": -4.88, "asymmetry": 0, "Vzz_axis": "along c"}}}, "structure": {"cell": {"a": 4.309, "c": 42.225}, "sites": [["Ba", "6c", 0, 0, 0.2161], ["La", "6c", 0, 0, 0.3757], ["Ir", "6c", 0, 0, 0.0736]], "relaxed_in": "r²SCAN+rVV10", "starting_structure": "a calculated one from the Alexandria database"}, "ground_state": {"method": "r²SCAN+rVV10", "program": "dft", "energy_above_hull_meV_per_atom": 109, "magnetic_order": "none"}, "notes_on_the_results": {"notes": ["The parameters are for atoms at rest. Velocities are for the γ ray of 73 keV. The splitting has the sign of eQVzz, for the ground level's tabulated quadrupole moment Q of +751 mb (Stone, IAEA, INDC(NDS)-0833, 2021).", "By Löwdin's projections in the DFT code, Ir's d orbitals hold 8.23 electrons, and dxy + dx²−y² − (dxz + dyz)/2 − dz² is −0.03, with z along the axis of Vzz. These counts move charge from anions to cations, so they compare only between sites with like neighbours, and to about 0.03 electron. A positive imbalance makes Vzz more positive, but uneven p orbitals, which aren't counted, often outweigh it.", "The isomer shift is against Ir metal, from the density at the nucleus by a straight line that is fitted to the measured shifts of 7 sites. So few sites make the known error itself unsure, and five of them are complex ions, which we calculated in salts of our own choice."]}, "run_times": {"this_property": ["r²SCAN+rVV10 single point with electric field gradients (6 atoms, 2,000 k-points): 52 s on 4 vCPUs (Intel Xeon).", "r²SCAN+rVV10 single point with electric field gradients on a coarser k-mesh as a check (6 atoms, 1,024 k-points): 37 s on 4 vCPUs (Intel Xeon).", "r²SCAN+rVV10 single point (6 atoms, 432 k-points): 42 s on 4 vCPUs (Intel Xeon).", "Together these used 8.7 vCPU-minutes."]}}